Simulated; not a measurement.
{"formula": "CoFe2O4", "space_group": "Fd-3m", "property": "infrared spectrum", "method": {"name": "r²SCAN+U (U = 2.3 eV on Co and 2.5 eV on Fe), from the harmonic vibrations at Γ and the Born charges, with those charges from Berry phases, and with the electronic permittivity in HSE06", "program": "dft", "known_error": "In our tests of r²SCAN on 200 measured infrared and Raman lines of 41 crystals, half of the frequencies were within 1.6% and nine in ten within 7%, soft ones worst, but no intensity was compared with a measurement; none of those tests was on a magnet."}, "notes": ["In our tests HSE06's electronic permittivity was 5% below the measured one in MnO, and 7 to 25% below PBEsol+U's in four oxides.", "By symmetry, the optical modes are A1g + Eg + 3T2g, seen in Raman spectra alone; 4T1u, seen in infrared spectra alone; and 2A2u + 2Eu + T1g + 2T2u, seen in neither.", "The lines are at their harmonic, transverse frequencies. Stability away from Γ wasn't calculated. Intensities are areas, averaged over directions and for a mole of the formula as it's written. A relative one has the largest as 100, and is null where symmetry forbids the line. Only the main shares of the kinetic energy are given. A line with no motion named may still stretch bonds.", "The remaining notes are on the crystal's structure and ground state.", "In our tests on oxides, the gap in r²SCAN with a U missed measured ones by 0.5 eV on average, and was about as often too wide as too narrow.", "r²SCAN+U can choose the wrong magnetic order, or give one to a crystal that really has none."], "caution": "The crystal's structure or ground state is in some doubt; see the notes after the results.", "values": {"infrared_active_lines": 4, "strongest_line_cm-1": 319, "its_intensity_km_per_mol": 3778, "total_intensity_km_per_mol": 5679, "highest_polar_longitudinal_frequency_cm-1": 642, "lines": [{"frequency_cm-1": 126, "symmetry": "T2u", "relative_intensity": null, "raman_active": false, "kinetic_energy": "Fe 92%"}, {"frequency_cm-1": 185, "symmetry": "T1u", "relative_intensity": 0, "raman_active": false, "kinetic_energy": "Co 49%, Fe 42%"}, {"frequency_cm-1": 191, "symmetry": "T2g", "relative_intensity": null, "raman_active": true, "kinetic_energy": "Co 91%"}, {"frequency_cm-1": 218, "symmetry": "Eu", "relative_intensity": null, "raman_active": false, "kinetic_energy": "Fe 99%"}, {"frequency_cm-1": 319, "symmetry": "T1u", "relative_intensity": 100, "raman_active": false, "kinetic_energy": "O 49%, Fe 38%", "motion": "stretches Fe–O"}, {"frequency_cm-1": 330, "symmetry": "T1g", "relative_intensity": null, "raman_active": false, "kinetic_energy": "O 100%", "motion": "stretches Fe–O"}, {"frequency_cm-1": 351, "symmetry": "Eg", "relative_intensity": null, "raman_active": true, "kinetic_energy": "O 100%", "motion": "stretches Fe–O"}, {"frequency_cm-1": 358, "symmetry": "T1u", "relative_intensity": 22, "raman_active": false, "kinetic_energy": "Fe 60%, O 29%"}, {"frequency_cm-1": 368, "symmetry": "T2u", "relative_intensity": null, "raman_active": false, "kinetic_energy": "O 92%", "motion": "stretches Fe–O"}, {"frequency_cm-1": 422, "symmetry": "A2u", "relative_intensity": null, "raman_active": false, "kinetic_energy": "Fe 97%"}, {"frequency_cm-1": 465, "symmetry": "T2g", "relative_intensity": null, "raman_active": true, "kinetic_energy": "O 93%"}, {"frequency_cm-1": 477, "symmetry": "Eu", "relative_intensity": null, "raman_active": false, "kinetic_energy": "O 99%", "motion": "stretches Fe–O"}, {"frequency_cm-1": 526, "symmetry": "T1u", "relative_intensity": 28, "raman_active": false, "kinetic_energy": "O 86%", "motion": "stretches Fe–O and Co–O"}, {"frequency_cm-1": 571, "symmetry": "T2g", "relative_intensity": null, "raman_active": true, "kinetic_energy": "O 99%", "motion": "stretches Fe–O"}, {"frequency_cm-1": 636, "symmetry": "A2u", "relative_intensity": null, "raman_active": false, "kinetic_energy": "O 97%", "motion": "stretches Fe–O and Co–O"}, {"frequency_cm-1": 659, "symmetry": "A1g", "relative_intensity": null, "raman_active": true, "kinetic_energy": "O 100%", "motion": "stretches Co–O and Fe–O"}]}, "structure": {"origin_choice": 2, "cell": {"a": 8.453}, "sites": [["Co", "8a", 0.125, 0.125, 0.125], ["Fe", "16d", 0.5, 0.5, 0.5], ["O", "32e", 0.2598, 0.2598, 0.2598]], "relaxed_in": "r²SCAN+U (U = 2.3 eV on Co and 2.5 eV on Fe)", "starting_structure": "a calculated one from the Materials Project"}, "ground_state": {"method": "r²SCAN+U", "program": "dft", "energy_above_hull_meV_per_atom": 11, "magnetic_order": "ferrimagnetic"}, "notes_on_the_results": {"notes": ["The Born charges, as means over directions and each element's atoms, are 2.38 for Co, 3.50 for Fe and −2.35 for O. A flat surface's strongest phonon polariton, at which the permittivity is −1, lies at 615 cm⁻¹.", "The remaining notes are on the crystal's structure and ground state.", "The crystal lies 11 meV per atom above another structure of this formula, one from the Materials Project in space group Imma."]}, "run_times": {"this_property": ["r²SCAN+U finite-difference Γ-point phonons with their ground state (14 atoms, 5×5×5 k-mesh, spin-polarised): 65 s on 16 vCPUs (AMD EPYC).", "r²SCAN+U single point with Berry-phase polarisation, 5 runs (14 atoms, 5×5×5 k-mesh, spin-polarised): 84 s to 4.0 min each on 4 vCPUs (Intel Xeon), summing to 16 min.", "HSE06 single point (14 atoms, 3×3×3 k-mesh, spin-polarised): 33 s on 16 vCPUs (AMD EPYC).", "HSE06 DFPT permittivity and Born charges with their ground state (14 atoms, 3×3×3 k-mesh, 6×6×6 k-mesh for the field's response in a reduced basis, 2×2×2 k-mesh for the exact exchange in that response, spin-polarised): 9.2 min on 16 vCPUs (AMD EPYC).", "Together these used 4.0 vCPU-hours."]}}